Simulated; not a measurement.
{"formula": "TlGaTe2", "space_group": "I4/mcm", "property": "the elastic constants, and the bulk, shear and Young's moduli, in a hybrid", "method": {"name": "small strains in a hybrid, starting from the crystal as relaxed in r²SCAN0", "program": "dft", "run_in": "r²SCAN0", "as_run": ["The DFT code strained the relaxed crystal in r²SCAN0. Its stresses are corrected for a coarse k-mesh by runs of r²SCAN."], "in_general": "The crystal is strained slightly along each independent direction, in the hybrid that relaxed it and its own magnetic order. Each cell's atoms are relaxed on a coarse k-mesh, and r²SCAN's change of stress on a fine one corrects for that, except in a magnetic or correlated insulator, or where a strain nearly closes r²SCAN's gap. The moduli are Hill's means at 0 K. The DFT code relaxes the crystal and each strained cell's atoms, and gives the stresses. Our own scripts combine them and fit the constants."}, "notes": ["The DFT code strained the relaxed crystal in r²SCAN0. Its stresses are corrected for a coarse k-mesh by runs of r²SCAN."], "structure": {"cell": {"a": 8.571, "c": 6.87}, "sites": [["Tl", "4a", 0, 0, 0.25], ["Ga", "4b", 0, 0.5, 0.25], ["Te", "8h", 0.1649, 0.6649, 0]], "relaxed_in": "r²SCAN0", "starting_structure": "a measured one from the Crystallography Open Database"}, "values": {"bulk_modulus_in_GPa": 26, "shear_modulus_in_GPa": 15, "Young's_modulus_in_GPa": 38}, "notes_on_the_results": {"notes": ["Elastic constants in GPa (atoms relaxed under strains of about 1%, x along a and y in the plane of a and b): C₁₁ = 38.9, C₁₂ = 17.3, C₁₃ = 13.3, C₃₃ = 72.2, C₄₄ = 15.4, C₆₆ = 12.8.", "A polycrystal, by Hill's mean: bulk modulus 25.8 GPa, shear modulus 15.2 GPa, Young's modulus 38.1 GPa, Poisson's ratio 0.25.", "Held at the hybrid's lattice and not its own, and with its atoms relaxed, r²SCAN gives a bulk modulus of 26.2 GPa and a shear modulus of 14.8 GPa."]}, "run_times": {"this_calculation": ["r²SCAN relaxation in a fixed cell for the elastic constants, 5 runs (8 atoms, 192 k-points): from 6 s (3 steps) to 23 s (4 steps) on 16 vCPUs, summing to 58 s.", "r²SCAN0 relaxation in a fixed cell for the elastic constants, 4 runs (8 atoms, 45 k-points): from 14 s to 23 s (both of those: 1 step) on 16 vCPUs (AMD EPYC), summing to 71 s.", "r²SCAN single point for the elastic constants, 8 runs (8 atoms): from 6 s (45 k-points) to 12 s (192 k-points) on 4 vCPUs (AMD EPYC), summing to 68 s.", "Together these used 39 vCPU-minutes."]}}